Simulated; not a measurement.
{"formula": "Ca2YbCu2O4Br2", "space_group": "I4/mmm", "property": "relaxed structure and formation energy", "method": {"name": "r²SCAN+U+rVV10 (U = 3 eV on Cu)", "program": "dft", "known_error": "On oxides, oxysalts and halides of mono- and divalent Cu in our tests, each left out of the fit of its elements' energies, it missed measured formation enthalpies by 0.02 eV per atom on average."}, "notes": ["A learned potential took the relaxation's first steps, and DFT finished it. No distortion of lower symmetry was looked for, except any that an order of spins or orbitals brings, so the crystal may be unstable against one.", "The values with spin–orbit coupling rest on a further run, with no atom moved and the spins started along c. All the others leave it out.", "The hull is built from a list of measured and predicted phases of these elements, in the same method. Most of those were relaxed by a learned potential and then loosely by DFT, which in a few left the potential's cell as it was.", "The energies of the metals with a U, and of O₂, F₂ and Cl₂, each have a shift that is fitted to measured formation enthalpies.", "The states at the Fermi level are averaged over about 0.1 eV.", "Our list of phases has no other structure of this formula, so none was compared.", "r²SCAN binds trivalent Yb too weakly, by about 0.6 eV for each Yb atom beyond its usual error, and divalent YbCl₂ by 0.4, in our tests against measurement. It also puts Yb's filled 4f levels too high, which narrows the gap of a compound of divalent Yb or closes it.", "r²SCAN+U+rVV10 can choose the wrong magnetic order, or give one to a crystal that really has none."], "caution": "Some of these results are doubtful; see the notes after them.", "structure": {"cell": {"a": 3.882, "c": 22.934}, "sites": [["Ca", "4e", 0, 0, 0.1338], ["Yb", "2a", 0, 0, 0], ["Cu", "4e", 0, 0, 0.4362], ["O", "8g", 0, 0.5, 0.065], ["Br", "4e", 0, 0, 0.3068]], "relaxed_in": "r²SCAN+U+rVV10 (U = 3 eV on Cu)", "before_relaxation": {"source": "a calculated one from the Open Quantum Materials Database", "space_group": "I4/mmm", "cell": {"a": 3.833, "c": 22.967}, "sites": [["Ca", "4e", 0, 0, 0.1344], ["Yb", "2a", 0, 0, 0], ["Cu", "4e", 0, 0, 0.4359], ["O", "8g", 0, 0.5, 0.0671], ["Br", "4e", 0, 0, 0.3054]]}}, "values": {"formation_energy_eV_per_atom": -2.218, "energy_above_hull_meV_per_atom": 79, "band_gap_eV": 0.0, "states_at_fermi_level_per_eV_per_atom": 0.53, "unenhanced_sommerfeld_coefficient_mJ_per_K2_per_mol_of_atoms": 1.25, "density_g_per_cm3": 5.81, "volume_Å3_per_atom": 15.71, "magnetic_order": "antiferromagnetic", "kind_of_order_is_decided_in_this_method": true, "net_moment_μB_per_formula_unit": 0.0, "formation_energy_with_spin_orbit_eV_per_atom": -2.223, "band_gap_with_spin_orbit_eV": 0.0, "states_at_fermi_level_with_spin_orbit_per_eV_per_atom": 0.53, "dimensions_of_bonding": 2, "is_polar": false, "nearest_neighbours_Å": {"Cu–O": 1.94, "Yb–O": 2.45, "Ca–O": 2.5, "Cu–Br": 2.97}, "neighbours": {"Ca": "4 O at 2.50 Å, 4 Br at 3.06 Å and 1 Yb at 3.07 Å [CaO₄Br₄ square antiprism]", "Yb": "8 O at 2.45 Å [YbO₈ cube]", "Cu": "4 O at 1.94 Å, 1 Cu at 2.93 Å and 1 Br at 2.97 Å", "O": "2 Cu at 1.94 Å (178° apart), 2 Yb at 2.45 Å and 2 Ca at 2.50 Å", "Br": "1 Cu at 2.97 Å and 4 Ca at 3.06 Å"}, "shortest_distances_of_other_pairs_Å": {"Yb–Cu": 3.11, "Ca–Cu": 3.18, "Ca–Ca": 3.88, "Yb–Yb": 3.88}, "lowest_mixture_of_other_formulas": [{"formula": "Ca2CuO2Br2", "space_group": "I4/mmm", "share_of_atoms": 0.636, "formation_energy_eV_per_atom": -2.212, "structure_is_from": "the Materials Project"}, {"formula": "Yb2O3", "space_group": "Ia-3", "share_of_atoms": 0.227, "formation_energy_eV_per_atom": -3.575, "structure_is_from": "the Materials Project"}, {"formula": "Cu2O", "space_group": "Pn-3m", "share_of_atoms": 0.136, "formation_energy_eV_per_atom": -0.564, "structure_is_from": "the Materials Project"}], "energy_above_that_mixture_meV_per_atom": 79}, "notes_on_the_results": {"notes": ["Through its 4 O and 4 Br, Ca shares faces with 4 Ca, 1 Yb and 4 Cu, and corners with 4 Ca and 4 Yb. Through its 8 O, Yb shares faces with 2 Ca, edges with 4 Yb and 8 Cu, and corners with 8 Ca. Through its 4 O and 1 Br, Cu shares faces with 4 Ca, edges with 4 Yb, and corners with 4 Cu (Cu–O–Cu 178°).", "The strongest bonds, judged by their lengths, form layers, and the shortest contact between those is Br–Br at 3.79 Å.", "The formation energy is relative to fcc Ca, fcc Yb, Cu's fitted energy, O₂'s fitted energy and solid Br₂.", "Occupations of the d shells' natural orbitals, out of 1 for each spin, with U = 3 eV on Cu: Cu, majority 1.00 × 3, 0.97, 0.96 and minority 1.00, 0.99 × 2, 0.96, 0.64.", "The electrons with a U may settle in several states, and this is the lowest that a search found in this cell.", "The crystal comes out as a metal with its U, which suits insulators: a U favours moments, and an order of charges or orbitals that would open a gap can be missed."]}, "run_times": {"relaxation_and_ground_state": ["The learned potential PET-MAD, first guess at the structure, which DFT may not use (11 atoms): 12 s on 4 vCPUs (AMD EPYC).", "r²SCAN+U+rVV10 single point, 11 runs (11 atoms): from 57 s (144 k-points, light settings) to 3.9 min (128 k-points, spin-polarised, light settings) on 4 vCPUs (Intel Xeon), summing to 24 min.", "r²SCAN+U+rVV10 single point, 9 runs (22 atoms, spin-polarised, light settings): from 17 s (25 k-points) to 2.2 min (72 k-points) on 16 vCPUs, summing to 9.2 min.", "r²SCAN+U+rVV10 relaxation, 2 runs (11 atoms, spin-polarised): 3.5 min (675 k-points, 4 steps) and 4.2 min (200 k-points, 11 steps) on 16 vCPUs (Intel Xeon).", "r²SCAN+U+rVV10 relaxation (22 atoms, 315 k-points, spin-polarised, 6 steps): 40 min on 32 vCPUs (Intel Xeon).", "r²SCAN+U+rVV10 relaxation, with its SCF unconverged (22 atoms, 315 k-points, spin-polarised): 11 min on 16 vCPUs (Intel Xeon).", "r²SCAN+U+rVV10 search for the lowest filling of the orbitals (22 atoms, 10 k-points, spin-polarised, light settings): 76 s on 4 vCPUs (Intel Xeon).", "r²SCAN+U+rVV10 single point with band energies (22 atoms, 315 k-points, bands at 225 k-points, spin-polarised): 1.7 min on 16 vCPUs (AMD EPYC).", "r²SCAN+U+rVV10 single point with density of states (22 atoms, 64 k-points, 512-point k-mesh for the density of states, spin-polarised): 3.4 min on 16 vCPUs (Intel Xeon).", "r²SCAN+U+rVV10+SOC single point with density of states (22 atoms, 64 k-points, 512-point k-mesh for the density of states): 31 min on 16 vCPUs (Intel Xeon).", "Together these used 40 vCPU-hours."]}}